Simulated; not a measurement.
{"formula": "Cu2HgSiTe2Se2", "space_group": "Fmm2", "property": "spontaneous polarisation and its reversal", "method": {"name": "r²SCAN+rVV10, with a search for a non-polar structure from which the Berry phase could be followed, at 0 K", "program": "The DFT code, with our own scripts for that search", "known_error": "The error of these figures isn't known, since our tests against measurement counted no such run."}, "notes": ["Of five far references that were found, DFT was given only the one that a learned potential, PET-OMat, chose after relaxing each itself. No value here is the potential's.", "References were sought only in the crystal's primitive cell. An antipolar order that needs a larger cell wasn't tried, and could lie far lower, even below the crystal.", "The search can miss a real ferroelectric, as in our tests it did NaNO₂, which reverses by turning its groups.", "The values leave out spin–orbit coupling.", "The remaining notes are on the crystal's structure and ground state.", "r²SCAN+rVV10 puts Cu's and Ag's filled d levels too high, so such a compound's gap is typically 0.6 to 1.1 eV too narrow, and can close.", "With spin–orbit coupling a gap in r²SCAN+rVV10 is usually too narrow, so it needn't be nearer the real one than the gap without."], "caution": "Some of these results are doubtful; see the notes after them.", "values": {"spontaneous_polarisation_μC_per_cm2": null, "switching_barrier_upper_bound_meV_per_atom": null, "polar_well_depth_upper_bound_meV_per_atom": null, "ideal_switching_field_upper_bound_MV_per_cm": null}, "structure": {"cell": {"a": 8.385, "b": 8.45, "c": 11.228}, "sites": [["Cu", "8b", 0.25, 0.25, 0], ["Hg", "4a", 0, 0, 0.2388], ["Si", "4a", 0, 0, 0.7257], ["Te", "8c", 0, 0.2257, 0.873], ["Se", "8d", 0.2225, 0, 0.6039]], "relaxed_in": "r²SCAN+rVV10", "starting_structure": "a calculated one from the Open Quantum Materials Database"}, "ground_state": {"method": "r²SCAN+rVV10", "program": "dft", "energy_above_hull_meV_per_atom": 37, "magnetic_order": "none"}, "notes_on_the_results": {"notes": ["This run failed a check, so its figures are only in these notes, as calculated, and aren't given as values. In r²SCAN+rVV10 the crystal's own gap is only 0.12 eV, under our limit of 0.15 eV, below which a Berry phase may not be converged. The non-polar structure that was found is so distant that, without a firm path to it, it says little of the polar well.", "No polarisation or barrier is given. The reference is a non-polar structure halfway to the reversed crystal, but it has no gap, or nearly none, in r²SCAN+rVV10 (whose gaps are usually too narrow). Each atom is taken straight to a nearby place of its kind in the reversed copy, so routes on which a group turns far, and most on which layers slide, aren't tried.", "Relaxed with its symmetry held, the reference has space group C2/m, and came out 376 meV per atom above the crystal.", "With its own axes and origin, it has a = 8.016 Å, b = 8.557 Å, c = 6.313 Å and beta = 116.71°, with Cu at 4e (0.25, 0.25, 0), Hg at 2c (0, 0, 0.5), Si at 2d (0, 0.5, 0.5), Te at 4f (0.25, 0.25, 0.5) and Se at 4i (0.3423, 0, 0.0838).", "The reference lies so high that it says little of how firmly the crystal is polar, and no depth is given for the polar well.", "The search found only far references, which take a large shear, or a shift of over 1.2 Å for some atom or 0.56 Å as a root mean square. A real crystal may well not switch by so long a route."]}, "run_times": {"this_property": ["The learned potential PET-OMat, screening of polarisation-switching paths (8 atoms, 5 paths): 16 s on 4 vCPUs (AMD EPYC).", "r²SCAN+rVV10 relaxation, 3 runs (8 atoms): from 29 s (100 k-points, 13 steps) to 39 s (490 k-points, 6 steps) on 16 vCPUs (Intel Xeon), summing to 97 s.", "r²SCAN+rVV10 single point (8 atoms, 490 k-points): 17 s on 16 vCPUs (Intel Xeon).", "Together these used 31 vCPU-minutes."]}}